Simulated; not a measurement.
{"formula": "ZnP4", "space_group": "P4_12_12", "property": "Pockels effect", "method": {"name": "r²SCAN perturbation theory for χ⁽²⁾, the Raman tensors, the Born charges and the vibrations at Γ, in a clamped cell at 0 K and at low optical frequency", "program": "The DFT code, with our own scripts for combining those by Veithen, Gonze and Ghosez's formula", "known_error": "In our tests of χ⁽²⁾, from which the electrons' part follows, on CdTe, ZnGeP₂, GaAs and ZnO, whose gaps in r²SCAN are under 1.5 eV, the largest entries were 1.2, 1.2, 1.35 and 3.2 times those measured with infrared light (ZnO's by Zu et al., arXiv:2304.14532), and a smaller entry was far rougher."}, "notes": ["The remaining notes are on the crystal's structure and ground state.", "The gap in r²SCAN is typically 20 to 30% too narrow, by our tests."], "structure": {"cell": {"a": 5.021, "c": 14.531}, "sites": [["Zn", "4a", 0.1969, 0.1969, 0], ["P", "8b", 0.0122, 0.8988, 0.1251], ["P", "8b", 0.0748, 0.6813, 0.799]], "relaxed_in": "r²SCAN", "starting_structure": "a calculated one from the Materials Project"}, "values": {"largest_r_pm_per_V": null, "largest_n3r_pm_per_V": null, "largest_n3r_over_the_permittivity_along_the_field_pm_per_V": null, "refractive_indices_for_light_polarised": {"across c": 3.632, "along c": 3.576}}, "ground_state": {"method": "r²SCAN", "program": "dft", "energy_above_hull_meV_per_atom": 57, "magnetic_order": "none"}, "notes_on_the_results": {"notes": ["No r is given. A vibration at Γ is imaginary, at 25i cm⁻¹, so in r²SCAN the crystal would distort, unless zero-point motion or heat holds it. The ions' response is given only at a minimum. That vibration's kinetic energy is 98% Zn. Moving the atoms along the vibration at 25i cm⁻¹ would lower the space group to P2_12_12_1.", "The electrons' response keeps r²SCAN's own gap, which is about 1.2 eV on its k-mesh, though a mesh can miss the band edges. Symmetry forbids the electrons' part of r at low frequency."]}, "run_times": {"this_property": ["r²SCAN DFPT Raman tensors and χ⁽²⁾ with their ground state (20 atoms, 50 k-points, 324-point k-mesh for the density and further k-points of its own for the field's response): 5.5 min on 16 vCPUs (AMD EPYC).", "r²SCAN DFPT Γ-point phonons, permittivity and Born charges with their ground state (20 atoms, 72 k-points, further k-points of its own for the field's response): 92 s on 16 vCPUs (AMD EPYC).", "r²SCAN DFPT Γ-point phonons with their ground state (20 atoms, 256 k-points): 2.6 min on 16 vCPUs (AMD EPYC).", "Together these used 2.6 vCPU-hours."]}}